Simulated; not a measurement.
{"formula": "Bi2Mg4O9", "space_group": "P-3c1", "property": "electronic permittivity and Born charges", "method": {"name": "HSE06 perturbation theory, with the ions held, on the structure from r²SCAN", "program": "dft", "known_error": "In our tests of HSE06 on 19 crystals without moments, the electronic permittivity was typically 2% from the measured one, and at worst 35% too low."}, "notes": ["Those differ slightly, which adds to the error of any difference between the runs, and can by itself fail a check.", "The indices and the reflectance, at normal incidence, hold well below the gap and above the vibrations, and the polarisability is by Clausius and Mossotti's relation. A single permittivity is a mean over directions, and the single index and the reflectance follow from the mean electronic permittivity. The principal indices are listed lowest first, and the birefringence is their spread.", "Tensors have x along a and y in the plane of a and b, and a Born tensor is that of the atom at its site's listed position, with a row for each direction of the field. An element's sites are numbered in the structure's order.", "The structure's stability wasn't tested in HSE06.", "The values leave out spin–orbit coupling.", "The remaining notes are on the crystal's structure and ground state.", "The gap in r²SCAN is typically 20 to 30% too narrow, by our tests."], "caution": "Some of these results are doubtful; see the notes after them.", "structure": {"cell": {"a": 5.287, "c": 14.23}, "sites": [["Bi", "4c", 0, 0, 0.1406], ["Mg", "4d", "1/3", "2/3", 0.0166], ["Mg", "4d", "1/3", "2/3", 0.3124], ["O", "6f", 0.2966, 0, 0.25], ["O", "12g", 0.0298, 0.3704, 0.9163]], "relaxed_in": "r²SCAN", "starting_structure": "a calculated one from the Alexandria database"}, "values": {"electronic_permittivity": 4.03, "refractive_index": 2.01, "principal_refractive_indices": [1.984, 2.018, 2.018], "birefringence": 0.034, "reflectance_below_the_gap": 0.112, "electronic_polarisability_Å3_per_formula_unit": 20.7, "electronic_permittivity_tensor": [[4.07, 0, 0], [0, 4.07, 0], [0, 0, 3.94]], "born_charges_e": [{"site": "Bi", "mean": 4.3, "tensor": [[4.1, 0.07, 0], [-0.07, 4.1, 0], [0, 0, 4.7]]}, {"site": "Mg1", "mean": 2.45, "tensor": [[2.3, 0.04, 0], [-0.04, 2.3, 0], [0, 0, 2.76]]}, {"site": "Mg2", "mean": 2.09, "tensor": [[2.33, 0, 0], [0, 2.33, 0], [0, 0, 1.59]]}, {"site": "O1", "mean": -1.88, "tensor": [[-2.12, 0, 0], [0, -1.48, 0.1], [0, 0.24, -2.04]]}, {"site": "O2", "mean": -2.01, "tensor": [[-1.82, 0.15, 0.23], [0.11, -2.2, -0.3], [0.31, -0.29, -2.0]]}]}, "ground_state": {"method": "r²SCAN", "program": "dft", "energy_above_hull_meV_per_atom": 0, "magnetic_order": "none"}, "notes_on_the_results": {"notes": ["The field's k-mesh was a little too coarse. So HSE06's response is corrected by two thirds of the change that r²SCAN shows from that mesh to a converged one, since HSE06's electronic permittivity changed by about that share in our tests. Uncorrected, the mean electronic permittivity is 4.01."]}, "run_times": {"this_property": ["HSE06 single point (30 atoms, 36 k-points): 32 s on 16 vCPUs (AMD EPYC).", "HSE06 DFPT permittivity and Born charges with their ground state (30 atoms, 36 k-points): 11 min on 32 vCPUs (AMD EPYC).", "r²SCAN DFPT permittivity and Born charges with their ground state (30 atoms, 36 k-points): 85 s on 16 vCPUs (AMD EPYC).", "r²SCAN DFPT permittivity and Born charges with their ground state (30 atoms, 50 k-points, further k-points of its own for the field's response): 38 s on 16 vCPUs (AMD EPYC).", "Together these used 6.7 vCPU-hours."]}}